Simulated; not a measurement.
{"formula": "C4H8N10O6", "space_group": "P2_1/c", "property": "band gap", "method": {"name": "HSE06, without phonons or spin–orbit coupling, but for the values that name the coupling", "program": "dft", "known_error": "In our tests on crystals of molecules or rare-gas atoms, HSE06's gap was 2 to 4.6 eV narrower than our G₀W₀'s and 3.8 narrower than one measured band gap, though 0.3 above one edge of absorption."}, "notes": ["HSE06's band edges were sought on its k-mesh, at points where the ground state's bands lie at or near their edges, and where its own levels pointed to a narrower gap. So a place that symmetry doesn't fix is usually taken from those bands, and is only rough.", "Coordinates of k are in the reciprocal axes of the conventional cell."], "values": {"band_gap_eV": 4.15, "gap_type": "direct", "valence_top_at": "near k = (0.47, 0, −0.57)", "conduction_bottom_at": "near k = (0.47, 0, −0.57)", "least_direct_gap_eV": 4.15, "band_gap_with_spin_orbit_eV": 4.15}, "structure": {"cell": {"a": 5.011, "b": 17.902, "c": 6.25, "beta": 114.84}, "sites": [["C", "4e", 0.0698, 0.0331, 0.0632], ["C", "4e", 0.4097, 0.1088, 0.2904], ["H", "4e", 0.0975, 0.1986, 0.2025], ["H", "4e", 0.0607, 0.091, 0.6062], ["H", "4e", 0.3621, 0.1232, 0.7759], ["H", "4e", 0.5166, 0.5053, 0.755], ["O", "4e", 0.045, 0.7143, 0.8146], ["O", "4e", 0.2693, 0.0783, 0.6917], ["O", "4e", 0.4942, 0.7455, 0.0481], ["N", "4e", 0.0653, 0.5968, 0.4537], ["N", "4e", 0.1489, 0.1436, 0.187], ["N", "4e", 0.2928, 0.6993, -0.0271], ["N", "4e", 0.3217, 0.6292, 0.0527], ["N", "4e", 0.3605, 0.0376, 0.211]], "relaxed_in": "r²SCAN+rVV10", "starting_structure": "a measured one from the Crystallography Open Database"}, "ground_state": {"method": "r²SCAN+rVV10", "program": "dft", "energy_above_hull_meV_per_atom": 386, "band_gap_eV": 3.27, "magnetic_order": "none"}, "notes_on_the_results": {"notes": ["Spin–orbit coupling doesn't change the gap in r²SCAN on this structure, and so is taken not to change HSE06's.", "The remaining notes are on the crystal's structure and ground state.", "Its volume ends 7% smaller than in the measured structure from which it began. The calculation leaves out thermal and zero-point expansion."]}, "run_times": {"this_property": ["HSE06 single point with band energies (56 atoms, 12 k-points, bands at 9 k-points): 52 s on 16 vCPUs (Intel Xeon).", "r²SCAN single point, 2 runs (56 atoms): 11 s (20 k-points) and 22 s (84 k-points) on 16 vCPUs (Intel Xeon).", "r²SCAN single point with band energies, 3 runs (56 atoms, 20 k-points): from 21 s (bands at 22 k-points) to 26 s (bands at 58 k-points) on 16 vCPUs (Intel Xeon), summing to 72 s.", "r²SCAN+SOC single point with band energies (56 atoms, 20 k-points, with a search for the band edges over many further k-points): 27 s on 16 vCPUs (Intel Xeon).", "Together these used 49 vCPU-minutes.", "Of these, the runs added for a study of the band edges with spin–orbit coupling (methods run: r²SCAN, r²SCAN+SOC) used 35 vCPU-minutes.", "A calculation may also rest on runs that weren't added for it."]}}